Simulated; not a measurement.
{"formula": "MgIn2", "space_group": "P2/m", "property": "Bader charges", "method": {"name": "r²SCAN, with Bader's analysis of the density", "program": "our DFT code", "known_error": "In our tests on over 100 crystals, our DFT code's and VASP's mean charges of an element differed by 0.01 e in the median, and by about 0.3 e at most, in perchlorates, where our DFT code's match a calculation with all the electrons."}, "notes": ["Sites are numbered by element in the order of the structure's list, and are given only where an element's atoms differ by 0.05 e or more.", "A Bader charge is not an oxidation state: in a salt it's usually smaller, and in an alloy it also counts how the atoms share the space.", "Our own script averages the atoms' charges, and gives any maximum of the density on a bond between two like atoms of a non-metal or metalloid to those atoms.", "Electrons between the atoms, as in an electride, count as an atom's unless the density has a maximum there."], "values": {"mean_charges_e": {"Mg": 1.42, "In": -0.71}, "charges_of_unlike_sites_e": {"In1": -0.41, "In2": -0.54, "In3": -0.94}, "mean_basin_volumes_Å3": {"Mg": 8.5, "In": 31.4}}, "structure": {"cell": {"a": 4.604, "b": 4.445, "c": 7.332, "beta": 108.02}, "sites": [["Mg", "2m", 0.3346, 0, 0.6709], ["In", "1a", 0, 0, 0], ["In", "1e", 0.5, 0.5, 0], ["In", "2n", 0.1741, 0.5, 0.3449]], "relaxed_in": "r²SCAN", "starting_structure": "a calculated one from the Alexandria database"}, "ground_state": {"method": "r²SCAN", "program": "our DFT code", "energy_above_hull_meV_per_atom": 17, "magnetic_order": "none"}, "notes_on_the_results": {"notes": ["The remaining notes are on the crystal's structure and ground state.", "The crystal's structure is within 0.1 Å of space group Cmmm."]}, "run_times": {"this_property": ["Our DFT code, r²SCAN single point with Bader charges (6 atoms, 640 k-points): 20 s on 4 vCPUs (AMD EPYC)."]}}